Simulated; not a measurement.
{"formula": "BaCN2", "space_group": "R-3c", "property": "dielectric response", "method": {"name": "r²SCAN perturbation theory, at 0 K", "program": "dft", "known_error": "In our tests against measurements, in r²SCAN, electronic permittivities of main-group and closed-shell compounds were typically 4% too high (65 crystals)."}, "notes": ["The indices and the reflectance, at normal incidence, hold well below the gap and above the vibrations, and the polarisability is by Clausius and Mossotti's relation. A single permittivity is a mean over directions, and the single index and the reflectance follow from the mean electronic permittivity. The principal indices are listed lowest first, and the birefringence is their spread.", "Tensors have x along a and y in the plane of a and b, and a Born tensor is that of the atom at its site's listed position, with a row for each direction of the field.", "The listed frequencies are harmonic, at Γ and transverse, with each degenerate set given once, and a negative one is imaginary. Stability away from Γ wasn't calculated.", "The remaining notes are on the crystal's structure and ground state.", "A real form can lie above another if it is made at high pressure or temperature. DFT can also misrank two forms, as r²SCAN puts rutile above anatase, and hcp Co above bcc.", "The gap in r²SCAN is typically 20 to 30% too narrow, by our tests."], "values": {"static_permittivity": null, "electronic_permittivity": 3.15, "ionic_permittivity": null, "refractive_index": 1.78, "principal_refractive_indices": [1.683, 1.683, 1.948], "birefringence": 0.265, "reflectance_below_the_gap": 0.078, "electronic_polarisability_Å3_per_formula_unit": 7.99, "static_permittivity_tensor": null, "electronic_permittivity_tensor": [[2.83, 0, 0], [0, 2.83, 0], [0, 0, 3.8]], "born_charges_e": [{"site": "Ba", "mean": 2.66, "tensor": [[2.14, 0, 0], [0, 2.84, -0.41], [0, 0.01, 2.99]]}, {"site": "C", "mean": 1.28, "tensor": [[-0.38, 0, 0], [0, 0.82, -2.1], [0, -2.06, 3.41]]}, {"site": "N", "mean": -1.97, "tensor": [[-1.58, -0.17, -0.78], [-0.2, -1.13, -0.54], [-0.71, -0.48, -3.2]]}], "infrared_active_frequencies_cm-1": [-33, 64, 82, 117, 145, 159, 160, 189, 201, 208, 251, 660, 663, 671, 1290, 1984, 2013], "permittivity_that_each_adds": null, "other_optical_frequencies_cm-1": [32, 51, 65, 67, 89, 95, 114, 139, 156, 166, 169, 173, 181, 190, 217, 221, 248, 273, 278, 662, 663, 671, 672, 673, 1290, 1290, 1291, 2032, 2036], "highest_polar_longitudinal_frequency_cm-1": 2090}, "measured": ["Measured on BaCN2 (tetragonal, I4/mcm): highest zone-centre phonon 1960 cm⁻¹ (powder, FT-IR)."], "structure": {"cell": {"a": 14.879, "c": 7.522}, "sites": [["Ba", "18e", 0.2084, 0, 0.25], ["C", "18e", 0.783, 0, 0.25], ["N", "36f", 0.0465, 0.2392, 0.8931]], "relaxed_in": "r²SCAN", "starting_structure": "a calculated one from the Materials Project"}, "ground_state": {"method": "r²SCAN", "program": "dft", "energy_above_hull_meV_per_atom": 53, "magnetic_order": "none"}, "notes_on_the_results": {"notes": ["The static permittivity is too unsure to count as a result. A vibration at Γ is imaginary, at 33i cm⁻¹, so in r²SCAN the crystal would distort, unless zero-point motion or heat holds it. The ions' response holds only at a minimum. Moving the atoms along the vibration at 33i cm⁻¹ would lower the space group to R3c. From the electrons and the real vibrations alone, the static permittivity would be 8.26 in the plane of a and b and 9.56 along c, with a mean of 8.69.", "The lowest optical vibration's kinetic energy is 60% Ba and 40% N, and the highest one's 70% C and 30% N.", "The structure's symmetry forbids piezoelectricity.", "The remaining notes are on the crystal's structure and ground state.", "The crystal lies 53 meV per atom above another structure of this formula, one from our own calculations in space group I4/mcm."]}, "run_times": {"this_property": ["r²SCAN DFPT Γ-point phonons, permittivity and Born charges with their ground state (24 atoms, 32 k-points, further k-points of its own for the field's response): 89 s on 16 vCPUs (AMD EPYC)."]}}